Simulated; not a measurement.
{"formula": "Ag2HgGeTe2S2", "space_group": "C2", "property": "surface energy and band edges", "of": {"face": "(1 1 0)", "terminations": ["S, with Ag at 0.72 Å beneath it as cut", "Hg, with Te at 0.54 Å beneath it as cut"]}, "method": {"name": "r²SCAN+rVV10 on a slab", "program": "dft"}, "notes": ["The cut breaks 5.0 Hg–S (2.69 Å), 2.5 Ag–S (2.49 Å) and 2.5 Ag–Te (2.84 Å) bonds per nm², for the two new faces together.", "The slab's two sides differ, so its energy and stress are their means, and any pair of numbers is in the order of the terminations.", "The slab is bare and stoichiometric. A learned potential (PET-OMat) chose its cut.", "The values leave out spin–orbit coupling.", "The remaining notes are on the crystal's structure and ground state.", "r²SCAN+rVV10 puts Cu's and Ag's filled d levels too high, so such a compound's gap is typically 0.6 to 1.1 eV too narrow, and can close.", "With spin–orbit coupling a gap in r²SCAN+rVV10 is usually too narrow, so it needn't be nearer the real one than the gap without."], "caution": "Some of these results are doubtful; see the notes after them.", "structure": {"cell": {"a": 13.286, "b": 5.929, "c": 5.912, "beta": 114.69}, "sites": [["Ag", "4c", 0.245, 0, 0.3191], ["Hg", "2a", 0, 0.4226, 0], ["Ge", "2b", 0, 0.9197, 0.5], ["Te", "4c", 0.139, 0.1829, 0.8427], ["S", "4c", 0.1063, 0.7268, 0.3582]], "relaxed_in": "r²SCAN+rVV10", "starting_structure": "a calculated one from the Open Quantum Materials Database", "slab": {"atoms": 64, "thickness_A": 21.3, "surface_cell": {"a": 7.42, "b": 10.99, "gamma": 77.3}}}, "values": {"mean_surface_energy_J_per_m2": null, "ionisation_energy_eV": null, "electron_affinity_eV": null}, "ground_state": {"method": "r²SCAN+rVV10", "program": "dft", "energy_above_hull_meV_per_atom": 47, "magnetic_order": "none"}, "notes_on_the_results": {"notes": ["As cut, the slab seems to have an electric field inside, from a polar cut or from charge that passes between its sides, and it wasn't relaxed. Another termination of this face needn't have one. Such a field tilts a slab's levels, and makes its energy depend on its thickness. So its figures are unreliable, and none is given as a value."], "on_the_method": {"known_error": "None applies, since it gives no value."}}, "run_times": {"this_property": ["The learned potential PET-OMat, first guess at the structure, which DFT may not use (8 atoms): 10 s on 4 vCPUs (AMD EPYC).", "The learned potential PET-OMat, screening and relaxations of candidate slabs, 3 runs (at most 128 atoms): from 72 s (1 face) to 7.3 min (14 faces) on 16 vCPUs, summing to 10 min.", "r²SCAN+rVV10 relaxation in a fixed cell, 6 runs (cell with vacuum): from 35 s (24 atoms, 16 k-points, 7 steps) to 2.8 min (64 atoms, 8 k-points, 10 steps) on 16 vCPUs (AMD EPYC), summing to 9.7 min.", "r²SCAN+rVV10 single point, 20 runs: from 18 s (24 atoms, 25 k-points, cell with vacuum) to 4.8 min (64 atoms, 50 k-points, cell with vacuum) on 16 vCPUs (AMD EPYC), summing to 29 min.", "r²SCAN+rVV10 single point, 2 runs: 24 s (8 atoms, 150 k-points) and 29 s (24 atoms, 9 k-points, cell with vacuum) on 4 vCPUs (AMD EPYC).", "r²SCAN+rVV10 single point with band energies, 2 runs (cell with vacuum): 57 s (32 atoms, 25 k-points, bands at 28 k-points) and 3.0 min (64 atoms, 12 k-points, bands at 17 k-points) on 16 vCPUs (AMD EPYC).", "r²SCAN+rVV10 single point with band energies, 2 runs (8 atoms, bands at 1 k-point): 13 s (75 k-points) and 16 s (5×5×5 k-mesh) on 4 vCPUs (AMD EPYC).", "HSE06 single point with band energies (8 atoms, 75 k-points, bands at 3 k-points): 46 s on 16 vCPUs (Intel Xeon).", "HSE06 single point (8 atoms, 75 k-points): 53 s on 16 vCPUs (AMD EPYC).", "HSE06 single point, 2 runs (cell with vacuum): 61 s (24 atoms, 9 k-points) and 5.0 min (48 atoms, 6 k-points) on 16 vCPUs (AMD EPYC).", "Together these used 16 vCPU-hours.", "These runs were for 5 cuts of its faces together."]}}